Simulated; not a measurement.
{"material": "amorphous SiO₂/largely crystalline HfO₂ with an oxide layer of Ge, at 10.9×10¹⁴ cations/cm²", "family": "thinner and thicker dipole layers between amorphous silica and largely crystalline hafnia", "design": {"dopant": "Ge", "codopant": null, "share": 50, "cations": 12}, "added_cations_1e14_per_cm2": {"Ge": 10.88}, "method": "Learned potentials made this structure. NEP89 quenched the two films, and PET-MAD relaxed them, and then, with every mass set to 25 u, melted the middle of the stack at 5000 K, held it at 3200 K for 4.5 ps, cooled it to 1400 K in 9 ps and then to 100 K, and relaxed it. r²SCAN at 500 eV (PAW, Γ point, dipole correction) then relaxed it for up to 12 steps, towards 0.12 eV/Å. Atoms tagged 0 stayed where the potentials put them, and those tagged 2 moved as one body. The undoped stacks' and crystalline oxides' values were calculated beforehand in the DFT code, with the same PAW files. A threshold shift is the vacuum step of a blank, which is the same stack with a layer of HfO₂, less this stack's. The blank's layer has as many cations as this one. What HSE06 adds to the blank is taken from a blank with eight. No cell was tested for whether bonds still join the silica to the hafnia.", "check_against_measurements": "At this dose the method failed its check. With La, Al and Y, mean shifts from the blank were 0.37 V off, where predicting no shift gives 0.29, though the three came out in the measured order. From the stack with no layer, which wasn't the check's zero, they were 0.20 V off. The measured values were interpolated or scaled from other doses, and the other elements and quantities are unchecked at this one. No measured shift was compared for Ge.", "limits": "There is no silicon channel, gate metal or fixed charge, and the layer was put at the interface by hand. The potentials have no explicit long-range electrostatics. PET-MAD's energies favour large dipoles more than r²SCAN's do, so it probably exaggerates differences between layers. The slab's free faces can set its gap. The melt's height is fixed by an assumed volume for each oxide, which the added thickness mostly repeats.", "note": "This is one small glass. Its step scatters from glass to glass by 0.6 to 1.2 V, depending on the layer, so only the mean of many is a prediction. A state's shares are as the DFT code divides it among the atoms, and another division would give other shares.", "zero_of_the_shifts": "The blank only adds HfO₂ to HfO₂, which should shift nothing, yet its vacuum step lies 0.41 ± 0.05 V from that of the stack with no layer, for an unknown cause. So the zero of these shifts is unsure by about that much, and those from the blank were mostly more negative than the measured ones. This layer's mean shift is negative from the blank and positive from the stack with no layer, so the calculation doesn't show which way it moves a threshold.", "threshold_shift_of_all_cells_V": {"mean": -0.323, "standard_error": 0.074, "cells": 127, "mean_from_the_stack_with_no_layer": 0.088}, "r2SCAN": {"vacuum_step_hafnia_less_silica_eV": -1.748, "slab_gap_eV": 3.643, "highest_filled_state_shares": {"O": 0.95, "Si": 0.0, "Hf": 0.04, "Ge": 0.01}, "lowest_empty_state_shares": {"O": 0.57, "Si": 0.01, "Hf": 0.15, "Ge": 0.27}, "threshold_shift_V": 0.491, "largest_force_left_eV_per_angstrom": 0.109, "dopants": {"Ge": {"effective_coordination_number": 4.2, "oxygen_bond_angstrom": 1.779, "share_of_its_oxygens_on_Si": 0.2, "share_of_its_oxygens_on_Hf": 0.63}}, "Si_O_Si_bridges": 44, "oxygens_on_one_Si": 8, "O_O_bonds": 0}, "HSE06_on_that_structure": {"vacuum_step_hafnia_less_silica_eV": -1.843, "slab_gap_eV": 4.75}, "structure_from_the_learned_potentials": {"cell_angstrom": [10.5, 10.5, 30.0], "elements": "O Si Si O O Si Si O O Si O O Si O O O O O Si O O O O O O O O O Si O O Si O O O Si Si O O O Si O O O Si O O Si O O Si Si Si O Si O O O O Si O O Si Si Si O Si Si O O O O Hf Hf O Hf Hf O O O Hf Hf O O O O O O O O O O Hf O O O Hf Hf Hf O O O O O O Hf O Hf O O O O O O O O O Hf Hf Hf O O O Hf O O O Hf O O Hf Hf Hf O O Hf O O Hf O O Hf O Hf O Ge Ge O O O Ge O O O O O O O Ge O O Ge O Ge O Ge O O O O Ge O Ge O O Ge O Ge Ge O", "tags": "100010111110100100110000101010101110111100001000010111000110101000100110121112112212122212122221121221112221121211222221211111121211212222111122111111111111111111111111111111111111", "positions_angstrom": [[7.84, 9.658, 11.836], [2.773, 7.508, 5.897], [5.548, 6.995, 6.701], [3.584, 1.217, 7.642], [2.857, 2.086, 10.113], [3.217, 6.475, 8.407], [10.5, 4.869, 10.351], [2.085, 7.667, 12.224], [4.041, 10.24, 9.617], [4.131, 10.037, 11.229], [8.345, 2.489, 9.01], [2.497, 7.604, 7.496], [4.369, 9.797, 15.138], [8.548, 8.969, 5.739], [0.393, 4.509, 6.476], [0.199, 9.651, 12.36], [6.854, 7.806, 7.213], [10.115, 5.268, 8.839], [3.944, 1.285, 9.184], [4.447, 8.508, 11.633], [9.142, 8.653, 8.309], [6.147, 5.694, 5.94], [2.276, 0.732, 5.51], [8.913, 0.657, 7.276], [1.394, 4.086, 10.381], [10.33, 0.14, 5.132], [3.768, 8.635, 14.145], [8.212, 4.478, 7.183], [1.482, 7.282, 10.766], [4.796, 1.503, 5.36], [9.284, 4.002, 11.024], [2.027, 4.667, 6.429], [2.77, 6.684, 9.945], [0.112, 0.186, 9.752], [5.306, 2.104, 9.523], [0.05, 9.358, 8.73], [5.465, 3.711, 9.381], [2.649, 0.012, 11.762], [5.49, 0.365, 11.63], [4.164, 6.239, 13.026], [6.69, 4.342, 6.64], [7.545, 0.778, 5.016], [4.416, 7.71, 5.745], [2.776, 3.269, 6.02], [7.051, 0.382, 11.139], [5.593, 3.934, 7.782], [2.401, 5.958, 5.462], [9.656, 5.201, 7.291], [9.346, 6.672, 6.68], [7.687, 1.875, 11.462], [8.824, 0.057, 5.744], [2.875, 3.602, 10.741], [3.919, 4.697, 13.486], [0.854, 8.33, 9.714], [1.202, 10.078, 5.837], [2.55, 5.073, 7.918], [4.798, 6.534, 8.061], [0.275, 6.248, 11.138], [4.119, 4.365, 9.981], [6.364, 1.635, 5.773], [6.766, 4.129, 10.25], [6.475, 1.238, 7.355], [8.033, 3.121, 10.473], [3.366, 1.736, 6.127], [7.773, 1.135, 8.338], [0.888, 9.844, 7.428], [3.612, 7.742, 12.794], [8.456, 7.984, 7.005], [6.737, 3.186, 5.528], [10.365, 4.542, 14.014], [7.311, 0.149, 9.537], [1.851, 8.677, 5.244], [8.118, 2.951, 17.412], [4.53, 2.062, 24.558], [9.002, 6.482, 16.536], [6.173, 5.584, 19.543], [1.123, 8.297, 20.844], [2.779, 0.914, 24.982], [9.756, 9.788, 21.285], [6.368, 1.908, 21.025], [2.777, 9.979, 23.455], [6.282, 9.978, 23.453], [6.41, 4.479, 21.298], [4.529, 3.315, 22.977], [1.211, 6.891, 15.846], [6.282, 8.605, 24.923], [9.78, 8.604, 24.934], [8.04, 8.567, 22.972], [2.197, 4.763, 17.472], [2.777, 6.166, 24.984], [4.346, 6.686, 19.316], [4.53, 0.59, 23.168], [9.777, 4.724, 23.459], [8.029, 5.843, 23.164], [6.28, 0.913, 24.981], [2.702, 7.099, 21.079], [7.845, 8.394, 20.917], [4.529, 7.312, 24.555], [9.98, 2.67, 13.661], [1.021, 8.566, 22.972], [8.032, 3.317, 22.975], [8.2, 9.409, 19.229], [4.487, 4.268, 19.5], [1.346, 10.169, 19.502], [1.028, 0.594, 23.166], [2.776, 4.726, 23.462], [4.528, 5.84, 23.169], [4.605, 2.754, 20.829], [6.226, 9.531, 21.37], [6.281, 3.354, 24.93], [2.88, 9.627, 21.361], [8.031, 0.593, 23.163], [1.162, 9.704, 16.127], [9.789, 7.369, 21.347], [1.028, 3.315, 22.979], [2.775, 8.606, 24.923], [6.279, 6.165, 24.982], [8.031, 2.06, 24.557], [6.279, 4.727, 23.459], [2.691, 5.471, 19.658], [4.53, 8.565, 22.972], [7.465, 4.012, 19.049], [10.219, 8.549, 18.115], [8.182, 7.909, 17.598], [0.771, 6.337, 19.596], [9.578, 4.519, 21.205], [4.181, 1.393, 19.365], [8.031, 7.312, 24.555], [10.029, 3.494, 17.169], [9.775, 3.352, 24.933], [7.973, 2.962, 20.776], [9.785, 0.207, 19.551], [1.026, 7.314, 24.556], [2.569, 4.352, 21.362], [9.776, 6.161, 24.984], [9.78, 9.974, 23.457], [9.779, 0.909, 24.984], [1.027, 5.841, 23.168], [4.573, 8.199, 20.924], [8.044, 2.888, 14.113], [8.264, 6.562, 19.448], [9.396, 6.194, 14.638], [2.779, 3.355, 24.934], [1.028, 2.06, 24.561], [4.486, 9.232, 16.637], [1.772, 0.808, 15.829], [9.116, 9.45, 13.017], [4.16, 6.518, 16.539], [1.845, 1.736, 17.369], [1.362, 3.596, 19.442], [7.41, 0.063, 15.349], [2.87, 4.737, 14.749], [6.275, 7.057, 20.961], [7.589, 1.303, 16.519], [2.451, 7.759, 18.103], [0.649, 1.75, 14.936], [8.561, 1.73, 19.106], [3.349, 0.59, 15.129], [1.261, 2.829, 21.135], [6.231, 7.384, 18.049], [3.184, 3.814, 12.319], [2.645, 5.83, 16.08], [5.815, 10.367, 14.627], [9.709, 5.976, 20.279], [8.712, 0.262, 14.144], [0.92, 0.388, 11.358], [10.237, 1.942, 20.894], [4.176, 9.24, 19.253], [7.613, 5.633, 14.086], [7.785, 9.077, 16.138], [3.057, 0.195, 19.876], [9.26, 7.898, 13.715], [1.112, 8.244, 17.082], [6.879, 4.072, 16.338], [2.644, 1.74, 21.207], [1.154, 3.307, 17.704], [5.305, 3.966, 13.875], [6.902, 4.136, 14.59], [4.397, 7.876, 17.775], [0.361, 1.893, 12.027]]}, "structure_after_r2SCAN": {"cell_angstrom": [10.5, 10.5, 30.0], "elements": "O Si Si O O Si Si O O Si O O Si O O O O O Si O O O O O O O O O Si O O Si O O O Si Si O O O Si O O O Si O O Si O O Si Si Si O Si O O O O Si O O Si Si Si O Si Si O O O O Hf Hf O Hf Hf O O O Hf Hf O O O O O O O O O O Hf O O O Hf Hf Hf O O O O O O Hf O Hf O O O O O O O O O Hf Hf Hf O O O Hf O O O Hf O O Hf Hf Hf O O Hf O O Hf O O Hf O Hf O Ge Ge O O O Ge O O O O O O O Ge O O Ge O Ge O Ge O O O O Ge O Ge O O Ge O Ge Ge O", "tags": "100010111110100100110000101010101110111100001000010111000110101000100110121112112212122212122221121221112221121211222221211111121211212222111122111111111111111111111111111111111111", "positions_angstrom": [[7.836, 9.583, 11.78], [2.773, 7.508, 5.897], [5.548, 6.995, 6.701], [3.584, 1.217, 7.642], [2.786, 1.982, 10.068], [3.217, 6.475, 8.407], [10.462, 4.81, 10.338], [2.001, 7.611, 12.186], [4.011, 10.159, 9.636], [4.098, 9.962, 11.258], [8.332, 2.479, 9.024], [2.497, 7.604, 7.496], [4.188, 9.448, 15.164], [8.548, 8.969, 5.739], [0.393, 4.509, 6.476], [0.151, 9.595, 12.432], [6.854, 7.806, 7.213], [10.115, 5.268, 8.839], [3.917, 1.204, 9.185], [4.397, 8.444, 11.728], [9.142, 8.653, 8.309], [6.147, 5.694, 5.94], [2.276, 0.732, 5.51], [8.913, 0.657, 7.276], [1.337, 4.001, 10.351], [10.33, 0.14, 5.132], [3.533, 8.309, 14.207], [8.212, 4.478, 7.183], [1.435, 7.222, 10.727], [4.796, 1.503, 5.36], [9.23, 3.978, 11.019], [2.027, 4.667, 6.429], [2.759, 6.658, 9.943], [0.104, 0.146, 9.779], [5.27, 2.04, 9.523], [0.05, 9.358, 8.73], [5.418, 3.648, 9.37], [2.613, -0.052, 11.781], [5.477, 0.286, 11.618], [4.023, 6.048, 12.931], [6.69, 4.342, 6.64], [7.545, 0.778, 5.016], [4.416, 7.71, 5.745], [2.776, 3.269, 6.02], [7.037, 0.325, 11.128], [5.593, 3.934, 7.782], [2.401, 5.958, 5.462], [9.656, 5.201, 7.291], [9.346, 6.672, 6.68], [7.674, 1.826, 11.488], [8.824, 0.057, 5.744], [2.811, 3.491, 10.687], [3.795, 4.515, 13.435], [0.824, 8.285, 9.692], [1.202, 10.078, 5.837], [2.55, 5.073, 7.918], [4.798, 6.534, 8.061], [0.247, 6.181, 11.126], [4.051, 4.277, 9.946], [6.364, 1.635, 5.773], [6.701, 4.061, 10.272], [6.475, 1.238, 7.355], [7.986, 3.085, 10.488], [3.366, 1.736, 6.127], [7.773, 1.135, 8.338], [0.888, 9.844, 7.428], [3.508, 7.574, 12.774], [8.456, 7.984, 7.005], [6.737, 3.186, 5.528], [10.243, 4.317, 13.987], [7.308, 0.14, 9.525], [1.851, 8.677, 5.244], [7.862, 2.5, 17.28], [4.265, 1.416, 24.455], [8.864, 6.131, 16.48], [5.898, 5.013, 19.397], [0.852, 7.716, 20.734], [2.514, 0.267, 24.879], [9.523, 9.173, 21.163], [6.145, 1.293, 20.891], [2.512, 9.333, 23.352], [6.017, 9.332, 23.35], [6.102, 3.843, 21.18], [4.265, 2.668, 22.873], [0.955, 6.562, 15.759], [6.017, 7.959, 24.82], [9.515, 7.958, 24.831], [7.776, 7.92, 22.869], [1.923, 4.344, 17.366], [2.512, 5.52, 24.88], [4.063, 6.13, 19.183], [4.265, -0.056, 23.064], [9.512, 4.078, 23.356], [7.764, 5.196, 23.06], [6.016, 0.267, 24.878], [2.432, 6.502, 20.984], [7.596, 7.775, 20.815], [4.264, 6.666, 24.452], [9.839, 2.456, 13.69], [0.756, 7.92, 22.869], [7.767, 2.67, 22.872], [7.905, 8.864, 19.171], [4.216, 3.708, 19.389], [1.112, 9.635, 19.413], [0.764, -0.053, 23.063], [2.511, 4.079, 23.358], [4.263, 5.194, 23.066], [4.394, 2.187, 20.721], [5.966, 8.894, 21.281], [6.016, 2.708, 24.826], [2.624, 9.025, 21.264], [7.767, -0.053, 23.06], [0.912, 9.355, 16.001], [9.532, 6.751, 21.267], [0.763, 2.669, 22.876], [2.51, 7.959, 24.82], [6.014, 5.518, 24.879], [7.767, 1.414, 24.454], [6.014, 4.08, 23.355], [2.433, 4.904, 19.582], [4.266, 7.919, 22.869], [7.229, 3.455, 18.97], [9.949, 8.235, 18.016], [7.899, 7.471, 17.516], [0.509, 5.829, 19.465], [9.316, 3.938, 21.087], [3.951, 0.826, 19.274], [7.766, 6.666, 24.451], [9.769, 3.063, 17.027], [9.51, 2.706, 24.83], [7.74, 2.355, 20.646], [9.544, -0.375, 19.415], [0.761, 6.667, 24.453], [2.311, 3.737, 21.262], [9.511, 5.514, 24.881], [9.515, 9.328, 23.354], [9.514, 0.263, 24.881], [0.762, 5.195, 23.065], [4.325, 7.594, 20.83], [7.922, 2.659, 14.307], [8.021, 6.014, 19.325], [9.29, 5.979, 14.578], [2.514, 2.709, 24.831], [0.764, 1.413, 24.458], [4.34, 8.854, 16.645], [1.587, 0.448, 15.776], [9.053, 9.265, 12.993], [3.904, 6.144, 16.456], [1.596, 1.309, 17.343], [1.06, 3.108, 19.344], [7.176, -0.347, 15.293], [2.665, 4.499, 14.623], [6.016, 6.428, 20.851], [7.161, 0.878, 16.488], [2.183, 7.381, 17.999], [0.554, 1.488, 14.884], [8.392, 1.208, 18.939], [3.202, 0.265, 15.185], [1.008, 2.246, 21.015], [5.976, 6.891, 17.982], [3.129, 3.605, 12.261], [2.379, 5.483, 16.012], [5.606, 9.962, 14.545], [9.458, 5.394, 20.154], [8.545, -0.032, 14.201], [0.88, 0.31, 11.395], [9.998, 1.343, 20.798], [3.952, 8.696, 19.203], [7.49, 5.399, 14.094], [7.547, 8.646, 16.05], [2.805, -0.348, 19.811], [9.166, 7.674, 13.598], [0.865, 7.92, 16.998], [6.638, 3.826, 16.398], [2.392, 1.15, 21.092], [0.878, 2.879, 17.594], [5.172, 3.806, 13.888], [6.746, 3.938, 14.652], [4.156, 7.447, 17.716], [0.276, 1.805, 12.037]]}, "run_times": ["melt and quench of 2 cells with the learned potential PET-MAD, 64 runs (180 atoms): 3,212 to 9,440 s each on 4 vCPUs (AMD EPYC, Intel Xeon).", "r²SCAN relaxation, 128 runs (180 atoms): 86 to 940 s each on 16 vCPUs (AMD EPYC, Intel Xeon).", "HSE06 single point, 4 runs (180 atoms): 495 to 1,134 s each on 16 vCPUs (AMD EPYC)."]}